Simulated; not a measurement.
{"formula": "ZnMnCl6", "space_group": "P-31m", "property": "band gap", "method": {"name": "HSE06, without phonons or spin–orbit coupling", "program": "dft", "known_error": "In our tests on 44 magnetic insulators of 3d metals, HSE06 missed the measured gap, mostly an edge of absorption, by 0.7 eV on average, and was usually too wide."}, "notes": ["Whether the gap is direct is judged in the zone of the magnetic cell, which is twice as large as the crystal's primitive cell and folds its bands.", "The remaining notes are on the crystal's structure and ground state.", "r²SCAN+U+rVV10 can choose the wrong magnetic order, or give one to a crystal that really has none."], "caution": "The crystal's structure or ground state is in some doubt; see the notes after the results.", "values": {"band_gap_eV": 2.15, "gap_type": "indirect", "least_direct_gap_eV": 2.19, "sizes_of_the_largest_moments_within_atomic_spheres_μB": {"Mn": 3.18}}, "structure": {"cell": {"a": 6.052, "c": 5.939}, "sites": [["Zn", "1a", 0, 0, 0], ["Mn", "1b", 0, 0, 0.5], ["Cl", "6k", 0.304, 0, 0.269]], "relaxed_in": "r²SCAN+U+rVV10 (U = 1.7 eV on Mn)", "starting_structure": "a calculated one from the Alexandria database"}, "ground_state": {"method": "r²SCAN+U+rVV10", "program": "dft", "energy_above_hull_meV_per_atom": 70, "band_gap_eV": 1.18, "magnetic_order": "antiferromagnetic"}, "notes_on_the_results": {"notes": ["The remaining notes are on the crystal's structure and ground state.", "The crystal's relaxation began in space group C2/m with 8 atoms in the primitive cell, and ended within 0.03 Å of the higher symmetry of space group P-31m.", "Another structure of this formula, one built by analogy with a form of FeHfCl₆, in space group P-31c, lies 48 meV per atom below the crystal."]}, "run_times": {"this_property": ["HSE06 single point with band energies (16 atoms, 24 k-points, bands at 5 k-points, spin-polarised): 43 s on 16 vCPUs (AMD EPYC)."]}}